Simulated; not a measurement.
{"formula": "Zn2MnS3", "space_group": "Cc", "property": "band gap and magnetic moments under pressure", "method": {"name": "r²SCAN, from cells of slightly less and more volume with the shape and atoms relaxed, at 0 K", "program": "dft", "known_error": "In our tests of r²SCAN on nine mostly stiff crystals without moments, the gap's dE/d ln V was on average 1.0 eV from the measured one and its dE/dP 7 meV per GPa, though a soft crystal's error per GPa can be many times that, and those tests say nothing of a magnet's slopes."}, "notes": ["The remaining notes are on the crystal's structure and ground state.", "r²SCAN can choose the wrong magnetic order, or give one to a crystal that really has none."], "caution": "Some of these results are doubtful; see the notes after them.", "values": {"gap_slope_with_pressure_meV_per_GPa": null, "gap_slope_with_log_volume_eV": null, "least_direct_gap_slope_with_log_volume_eV": -3.7, "log_moment_slope_with_log_volume": 0.14, "hydrostatic_bulk_modulus_GPa": 72.1}, "structure": {"cell": {"a": 6.68, "b": 11.579, "c": 6.645, "beta": 109.29}, "sites": [["Zn", "4a", 0.0001, 0.0836, -0.0002], ["Zn", "4a", 0, 0.2475, 0.5], ["Mn", "4a", 0.501, 0.083, 0.4997], ["S", "4a", 0.1185, 0.0822, 0.3723], ["S", "4a", 0.1286, 0.2463, 0.8732], ["S", "4a", 0.1298, 0.412, 0.3804]], "relaxed_in": "r²SCAN", "starting_structure": "a calculated one from the Alexandria database"}, "ground_state": {"method": "r²SCAN", "program": "dft", "energy_above_hull_meV_per_atom": 13, "band_gap_eV": 2.7, "magnetic_order": "antiferromagnetic"}, "notes_on_the_results": {"notes": ["With 2% less and more volume (steps of 0.02 in ln V), and the shape and atoms relaxed, in the same magnetic order, the pressure changes by +1.50 and −1.38 GPa, which is a bulk modulus of 72.1 GPa. Each 1% of volume changes a by 0.33%, b by 0.33% and c by 0.35%, and the angles too.", "The r²SCAN gap changes by +5 meV when squeezed and by −74 meV when stretched. Those make no single slope, as the bottom of the conduction bands moves to another k-point when squeezed. The squeezed side alone gives a dE/d ln V of −0.24 eV and the stretched side −3.71, and neither counts as a result.", "The least direct gap changes by +74 meV when squeezed and by −74 meV when stretched, so its dE/d ln V is −3.70 eV and its dE/dP is 51.3 meV per GPa.", "The integral of the spin density's size, which is 0.80 μB per atom, changes by −0.29% when squeezed and by +0.27% when stretched, so d ln m/d ln V is 0.14.", "The remaining notes are on the crystal's structure and ground state.", "Without a U, the gap in r²SCAN of a compound with moments on an open d shell can be several times too narrow."]}, "run_times": {"this_property": ["r²SCAN relaxation in a fixed cell, 9 runs (24 atoms, 96 k-points, spin-polarised): from 67 s (1 step) to 2.9 min (4 steps) on 16 vCPUs (AMD EPYC), summing to 20 min.", "r²SCAN single point with band energies, 3 runs (24 atoms, 96 k-points, spin-polarised): from 56 s (bands at 45 k-points) to 77 s (bands at 56 k-points) on 16 vCPUs (AMD EPYC), summing to 3.3 min.", "Together these used 6.3 vCPU-hours."]}}